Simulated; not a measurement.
{"formula": "K6PbI8", "space_group": "Fm-3m", "property": "refractive index and optical absorption", "method": {"name": "r²SCAN+rVV10 by independent particles, moved to HSE06's gap, without excitons, local fields, phonons or spin–orbit coupling", "program": "dft", "known_error": "In our tests on 54 crystals with direct gaps over 1.2 eV, it missed the refractive index measured below the gap by 3% on average, while Abbe numbers were about a quarter too high, and absorption near the edge was often only half the measured."}, "notes": ["The onsets share the error of HSE06's gap. In our tests on ten halides of Tl or Pb, HSE06 without spin–orbit coupling missed the measured gap by 0.3 eV on average, either way.", "In our tests on five halides of Tl or Pb, HSE06's gap with the coupling was 0.4 to 1.0 eV narrower than the measured one.", "The remaining notes are on the crystal's structure and ground state.", "Without spin–orbit coupling, the gap in r²SCAN+rVV10 of a halide of Tl or Pb is typically about 10% too narrow.", "With spin–orbit coupling a gap in r²SCAN+rVV10 is usually too narrow, so it needn't be nearer the real one than the gap without."], "caution": "Some of these results are doubtful; see the notes after them.", "values": {"refractive_index_at_long_wavelengths": 1.83, "electronic_permittivity": 3.36, "refractive_index_at_589_nm": 1.9, "abbe_number": 18, "onset_of_direct_absorption_at_1_per_μm_eV": 4.33, "onset_above_band_gap_eV": 0.1, "onset_of_direct_absorption_at_10_per_μm_eV": 4.41, "direct_absorption_at_589_nm_per_μm": 0, "efficiency_of_an_ideal_solar_cell_0.5_μm_thick_by_direct_absorption_percent": 0.0}, "structure": {"cell": {"a": 13.938}, "sites": [["K", "24d", 0, 0.25, 0.25], ["Pb", "4a", 0, 0, 0], ["I", "8c", 0.25, 0.25, 0.25], ["I", "24e", 0.2338, 0, 0]], "relaxed_in": "r²SCAN+rVV10", "starting_structure": "a guess, made by putting other elements into another crystal's structure, and relaxing or resizing it with learned potentials"}, "ground_state": {"method": "r²SCAN+rVV10", "program": "dft", "energy_above_hull_meV_per_atom": 6, "magnetic_order": "none"}, "notes_on_the_results": {"notes": ["Every transition is moved up by 0.42 eV, which makes the least direct gap 4.33 eV, as in HSE06. The band gap in HSE06 is 4.23 eV, and without phonons nothing is absorbed between the two.", "The transition across r²SCAN+rVV10's least direct gap, at L, is allowed: its Kane energy 2|p|²/m is 1.71 eV, as a mean over polarisations.", "Up to 11 eV, the mean ε₂, smoothed by 0.1 eV, has peaks of 4.9 at 5.2 eV, 5.8 at 7.6 eV and 5.0 at 8.8 eV.", "Spin–orbit coupling, which is left out, narrows the least direct gap by 0.72 eV, and may move the onsets by as much."]}, "run_times": {"this_property": ["HSE06 single point with band energies (15 atoms, 2×2×2 k-mesh, bands at 1 k-point): 9 s on 16 vCPUs (Intel Xeon).", "r²SCAN+rVV10 single point with independent-particle optics (15 atoms, 3×3×3 k-mesh, 213 bands, k·p interpolation between the k-points): 78 s on 4 vCPUs (Intel Xeon).", "r²SCAN+rVV10 single point with independent-particle optics (15 atoms, 3×3×3 k-mesh, 1 k-point for the optics, 50 empty bands): 46 s on 4 vCPUs (Intel Xeon).", "Together these used 11 vCPU-minutes."]}}